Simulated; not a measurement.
{"material": "PtSSe on WS₂", "family": "stacked monolayers of transition-metal dichalcogenides", "design": {"first": "WS2", "second": "PtSSe"}, "what": "The band offsets of one monolayer on another. The barrier for an electron is the second sheet's conduction edge less the first's, and for a hole the first's valence edge less the second's. Where a sheet's two faces are of different elements, the one named last faces the other sheet. A polar sheet's free structure may be given either way up. No sheet's stability was tested. Structures are Cartesian, in Å.", "method": "Each free sheet is relaxed in r²SCAN+rVV10 within its structure type, after a rough relaxation in PBEsol. Its band edges against the vacuum are HSE06's, with r²SCAN's shift by spin–orbit coupling. A slightly strained common cell, relaxed in r²SCAN+rVV10, adds the dipole that joining makes. It stands for a twisted or incommensurate stack, on which the spacing and binding depend. The sheets' mixing of states and screening of each other are left out, as are excitons, and an alloy is one ordered cell. All is in VASP, without spin polarisation.", "check_against_measurements": {"summary": "Five measured barriers for electrons, all between dichalcogenides of Mo, W or Pt, were missed by 0.07 eV on average, and the difference between two that share a sheet by 0.13 eV, against 0.29 for predicting no change. Three are differences of excitons' energies that neglect their binding, so are probably too small (Baranowski 2017, Catanzaro 2023, Zhao 2024), one is converted from a valence offset (Li 2021, with Goryca 2019's gaps), and the only one from tunnelling spectra was missed by 0.26 eV (Zhang 2025). No polar sheet, no sheet of Zr, Hf or Pd, and no gap or binding energy was checked.", "properties": {"barrier for electrons": {"bar": "missed, with only five measured junctions and four independent changes, where it asks for six of each (their error in a change was 0.13 eV, against 0.29 for predicting none)", "least_change_taken_as_resolved": "0.3 eV"}}, "failed": {"barrier for holes": "an error in a change of 1.12 eV, against a bar of 0.35 and 1.07 for predicting no change, mostly through three doubtful measurements among nine"}}, "caution": "Some of these results are doubtful; see the notes after them.", "first": {"name": "WS2", "formula": "WS2", "structure_type": "trigonal prisms, like MoS₂", "edges_against_the_facing_vacuum_eV": {"r2SCAN": {"valence": -5.894, "conduction": -3.929}, "HSE06": {"valence": -6.093, "conduction": -3.777}, "HSE06_with_spin_orbit_shift": {"valence": -5.878, "conduction": -3.834}}, "edges_in_this_cell's_zone": ["K", "K"], "gap_eV": 2.044, "least_direct_gap_eV": 2.044, "vacuum_rise_from_far_to_facing_side_eV": -0.0, "before_relaxing": {"symbols": ["S", "W", "S"], "cell": [[3.1702, 0.0, 0.0], [-1.5851, 2.745474, 0.0], [0.0, 0.0, 17.166287]], "positions": [[0.0, 1.830316, 7.0], [0.0, 0.0, 8.583144], [0.0, 1.830316, 10.166287]]}, "relaxed": {"symbols": ["S", "W", "S"], "cell": [[3.173337, 0.0, 0.0], [-1.586668, 2.74819, 0.0], [0.0, 0.0, 17.126216]], "positions": [[-0.0, 1.832127, 7.0], [-0.0, 0.0, 8.563108], [-0.0, 1.832127, 10.126216]]}}, "second": {"name": "PtSSe", "formula": "PtSeS", "structure_type": "octahedra, like CdI₂", "edges_against_the_facing_vacuum_eV": {"r2SCAN": {"valence": -5.9, "conduction": -4.115}, "HSE06": {"valence": -6.179, "conduction": -3.911}, "HSE06_with_spin_orbit_shift": {"valence": -6.042, "conduction": -3.931}}, "edges_in_this_cell's_zone": ["Γ", "0.45 Å⁻¹ from Γ"], "gap_eV": 2.111, "least_direct_gap_eV": 2.29, "vacuum_rise_from_far_to_facing_side_eV": -0.744, "before_relaxing": {"symbols": ["S", "Pt", "Se"], "cell": [[3.4463, 0.0, 0.0], [-1.72315, 2.984583, 0.0], [0.0, 0.0, 16.970596]], "positions": [[-0.0, 1.989722, 7.0], [0.0, 0.0, 8.359818], [1.72315, 0.994861, 9.970596]]}, "relaxed": {"symbols": ["S", "Pt", "Se"], "cell": [[3.606292, 0.0, 0.0], [-1.803146, 3.12314, 0.0], [0.0, 0.0, 16.576884]], "positions": [[-0.0, 2.082093, 7.0], [-0.0, 0.0, 8.224162], [1.803146, 1.041047, 9.576884]]}}, "alignment": "type II, with electrons in PtSSe and holes in WS₂, 1.95 eV apart", "barriers_from_first_into_second_eV": {"electron": -0.096, "hole": 0.163}, "stack": {"principal_strains": [[-0.0079, -0.0079], [0.0081, 0.0081]], "spacing_A": 3.51, "rigid_binding_meV_per_A2": 16.07, "rise_of_second_sheet_by_the_dipole_eV": 0.001, "before_relaxing": {"symbols": ["S", "W", "S", "S", "W", "S", "S", "W", "S", "S", "W", "S", "S", "Pt", "Se", "S", "Pt", "Se", "S", "Pt", "Se"], "cell": [[6.296677, 0.0, 0.0], [-3.148339, 5.453082, 0.0], [0.0, 0.0, 23.0421]], "positions": [[-0.0, 1.817694, 7.0], [0.0, 0.0, 8.563108], [-0.0, 1.817694, 10.126216], [-1.57417, 4.544235, 7.0], [-1.574169, 2.726541, 8.563108], [-1.57417, 4.544235, 10.126216], [3.148338, 1.817694, 7.0], [3.148339, 0.0, 8.563108], [3.148338, 1.817694, 10.126216], [1.574169, 4.544235, 7.0], [1.574169, 2.726541, 8.563108], [1.574169, 4.544235, 10.126216], [2.408893, 0.17, 16.0421], [3.458339, 1.987694, 14.817938], [1.359446, 1.987694, 13.465216], [-0.739446, 1.987694, 16.0421], [0.31, 3.805388, 14.817938], [-1.788893, 3.805388, 13.465216], [2.408893, 3.805388, 16.0421], [0.31, 0.17, 14.817938], [4.507785, 0.17, 13.465216]]}, "relaxed": {"symbols": ["S", "W", "S", "S", "W", "S", "S", "W", "S", "S", "W", "S", "S", "Pt", "Se", "S", "Pt", "Se", "S", "Pt", "Se"], "cell": [[6.296677, 0.0, 0.0], [-3.148339, 5.453082, 0.0], [0.0, 0.0, 23.204901]], "positions": [[-0.000569, 1.817509, 7.000575], [-0.000755, -1.1e-05, 8.573449], [-0.002893, 1.817587, 10.147371], [-1.574251, 4.544383, 7.0], [-1.574731, 2.726852, 8.574238], [-1.57292, 4.548061, 10.141534], [3.148305, 1.81758, 7.000953], [3.149178, 0.000474, 8.573762], [3.149123, 1.817985, 10.150312], [1.574018, 4.543518, 7.000325], [1.573959, 2.724991, 8.574311], [1.574554, 4.539738, 10.145242], [2.407354, 0.168667, 16.204901], [3.459044, 1.988259, 14.995993], [1.3636, 1.988711, 13.654523], [-0.738838, 1.987608, 16.204401], [0.310981, 3.805848, 14.991963], [-1.790055, 3.800147, 13.658822], [2.407738, 3.806575, 16.204662], [0.310852, 0.170894, 14.991024], [4.506338, 0.174667, 13.65601]]}}, "notes_on_the_results": {"warnings": ["One barrier is too near zero for this method to settle the type of alignment."]}, "run_times": ["r²SCAN+rVV10 relaxation of a free sheet in VASP, on 10×10 k-points (3 atoms): 177 s on 16 vCPUs (AMD EPYC).", "r²SCAN and HSE06 bands of a free sheet in VASP, on 18×18 k-points, 2 runs (3 atoms): 274 to 328 s each on 16 vCPUs (AMD EPYC).", "r²SCAN bands of a free sheet with spin–orbit coupling in VASP, on 36×36 k-points, 2 runs (3 atoms): 374 to 400 s each on 16 vCPUs (AMD EPYC, Intel Xeon).", "r²SCAN+rVV10 relaxation of a free sheet in VASP, on 9×9 k-points (3 atoms): 334 s on 16 vCPUs (Intel Xeon).", "r²SCAN+rVV10 search for the stack's spacing in VASP, on 4×4 k-points (21 atoms): 1,109 s on 16 vCPUs (AMD EPYC).", "r²SCAN+rVV10 relaxation of the stack in VASP, on 4×4 k-points (21 atoms): 563 s on 16 vCPUs (Intel Xeon).", "r²SCAN+rVV10 energy and dipole of the stack in VASP, on 4×4 k-points (21 atoms): 222 s on 16 vCPUs (AMD EPYC).", "r²SCAN+rVV10 energy and dipole of the stack's lower sheet in VASP, on 4×4 k-points (12 atoms): 232 s on 16 vCPUs (AMD EPYC).", "r²SCAN+rVV10 energy and dipole of the stack's upper sheet in VASP, on 4×4 k-points (9 atoms): 114 s on 16 vCPUs (AMD EPYC)."]}